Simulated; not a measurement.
{"formula": "Y6Ge3S14", "space_group": "P3", "property": "Seebeck coefficient against doping and temperature", "of": {"carriers": "holes"}, "method": {"name": "Boltzmann equation at a constant relaxation time, on HSE06's bands with spin–orbit coupling, as our own script fitted them to its levels and r²SCAN's", "program": "The DFT code and BoltzTraP2 26.3.1", "known_error": "In our only tests with gaps over 1 eV in r²SCAN, on three oxides and TiCoSb, whose gaps reach 2.2 eV, it fell short of all 14 measured coefficients, typically by a third. Our checks add no k-points between the lines that a note describes, so a value can occasionally be off by several times what they show, above all where many bands cross near an edge, as in a supercell."}, "notes": ["Each mass is that of one parabolic band with as many holes and the same conductivity or Seebeck coefficient.", "The values without an axis are for grains of all orientations side by side.", "While one sign of carrier conducts, the coefficient depends on how the relaxation time changes with energy, and not on its length. The second set of values has scattering in proportion to the density of states, which in doped crystals missed measurements by more, nearly always falling short, and sometimes had the wrong sign.", "The highest power factor is sought among the dopings of 10¹⁷ to 10²¹ per cm³ that give the coefficient the carriers' own sign, and leave the Fermi level within 0.5 eV of the gap.", "Doping only moves the Fermi level in the static crystal's bands, which is crude at 10²¹ per cm³. Phonon drag and polarons are left out, and whether the crystal can be so doped or so heated isn't calculated.", "The remaining notes are on the crystal's structure and ground state.", "The gap in r²SCAN is typically 20 to 30% too narrow, by our tests."], "caution": "Some of these results are doubtful; see the notes after them.", "values": {"net_doping_per_cm3": [1e+18, 1e+19, 1e+20, 1e+21], "seebeck_coefficient_microvolt_per_K": {"300 K": [739, 540, 341, 132], "600 K": [747, 548, 348, 134], "900 K": [743, 544, 344, 128]}, "seebeck_coefficient_with_scattering_by_density_of_states_microvolt_per_K": {"300 K": [784, 586, 388, 186], "600 K": [791, 592, 393, 179], "900 K": [778, 579, 379, 162]}, "seebeck_coefficient_by_axis_microvolt_per_K": {"a": {"300 K": [748, 550, 350, 138], "600 K": [751, 552, 352, 137], "900 K": [746, 547, 347, 130]}, "c": {"300 K": [690, 491, 292, 80], "600 K": [714, 515, 315, 103], "900 K": [720, 522, 322, 108]}}, "conductivity_over_relaxation_time_1e18_per_ohm_m_s": {"300 K": [0.0043, 0.043, 0.43, 4.0], "600 K": [0.0035, 0.035, 0.35, 3.2], "900 K": [0.0029, 0.029, 0.29, 2.6]}, "conductivity_over_relaxation_time_by_axis_1e18_per_ohm_m_s": {"a": {"300 K": [0.0054, 0.054, 0.54, 5.3], "600 K": [0.0047, 0.047, 0.47, 4.3], "900 K": [0.0039, 0.039, 0.39, 3.5]}, "c": {"300 K": [0.0021, 0.021, 0.2, 1.5], "600 K": [0.0012, 0.012, 0.12, 0.94], "900 K": [0.00089, 0.0089, 0.087, 0.7]}}, "undoped_seebeck_coefficient_microvolt_per_K": {"900 K": -857}, "undoped_seebeck_coefficient_with_scattering_by_density_of_states_microvolt_per_K": {"900 K": -983}, "undoped_seebeck_coefficient_by_axis_microvolt_per_K": {"a": {"900 K": -179}, "c": {"900 K": -1165}}, "undoped_conductivity_over_relaxation_time_1e18_per_ohm_m_s": {"900 K": 5.4e-05}, "undoped_conductivity_over_relaxation_time_by_axis_1e18_per_ohm_m_s": {"a": {"900 K": 2.5e-05}, "c": {"900 K": 0.00011}}, "undoped_carriers_of_each_sign_per_cm3": {"900 K": 2700000000000000.0}, "fermi_level_below_the_valence_band_top_eV": {"300 K": [-0.17, -0.11, -0.05, 0.02], "600 K": [-0.38, -0.26, -0.14, 0.0], "900 K": [-0.59, -0.41, -0.23, -0.02]}, "conductivity_mass_in_electron_masses": {"300 K": [6.5, 6.5, 6.6, 7.0], "600 K": [8.0, 8.0, 8.0, 8.8], "900 K": [9.6, 9.6, 9.7, 11]}, "seebeck_mass_in_electron_masses": {"300 K": [6.7, 6.7, 6.5, 5.1], "600 K": [3.6, 3.5, 3.5, 2.6], "900 K": [2.3, 2.3, 2.2, 1.6]}, "highest_power_factor_over_relaxation_time_1e10_W_per_m_K2_s": {"300 K": 8.2, "600 K": 7.0, "900 K": 5.4}, "doping_at_that_power_factor_per_cm3": {"300 K": 5e+20, "600 K": 5e+20, "900 K": 5e+20}, "seebeck_coefficient_at_that_power_factor_microvolt_per_K": {"300 K": 190, "600 K": 202, "900 K": 205}, "gap_of_these_bands_eV": 1.98}, "structure": {"cell": {"a": 9.822, "c": 5.906}, "sites": [["Y", "3d", 0.0256, 0.4714, 0], ["Y", "3d", 0.3034, 0.193, 0.5149], ["Ge", "1a", 0, 0, 0.0908], ["Ge", "1b", "1/3", "2/3", 0.5789], ["Ge", "1c", "2/3", "1/3", 0.2234], ["S", "1a", 0, 0, 0.7177], ["S", "1b", "1/3", "2/3", 0.2072], ["S", "3d", 0.0896, 0.2351, 0.2494], ["S", "3d", 0.1889, 0.7569, 0.7404], ["S", "3d", 0.4047, 0.2293, 0.9513], ["S", "3d", 0.515, 0.0786, 0.4466]], "relaxed_in": "r²SCAN", "starting_structure": "a calculated one from the Alexandria database"}, "ground_state": {"method": "r²SCAN", "program": "dft", "energy_above_hull_meV_per_atom": 27, "magnetic_order": "none"}, "notes_on_the_results": {"notes": ["The holes are so heavy that they may hop rather than move in bands, which the calculation assumes.", "The bands are r²SCAN's, corrected by a fit to HSE06's own levels at 33 k-points. Near the edges the fit misses a point that is left out of it by about 2 meV, on average.", "The bands have a gap of 1.98 eV, against a gap of 1.51 eV in r²SCAN with spin–orbit coupling.", "Within 0.3 eV of their top, the valence bands have maxima at M (one valley). Valleys with a barrier of under 15 meV between them count as one. Where two bands cross, the interpolation can make the crossing look like a valley.", "The sums count the calculated bands' states within 1.2 eV of the band edges, with BoltzTraP2's limit on the Fermi function's argument (fd._FD_XMAX) set to 60. For the second set, our script finds the mean squared velocity at each energy in bins of 0.005 meV, on up to eight randomly shifted k-meshes.", "BoltzTraP2 interpolated the bands from 532 k-points that symmetry leaves distinct, and misses further points near the edges by about 2 meV. The crystal's lattice planes lie up to 8.5 Å apart, so each k-point near a band edge was put on a line of 16 across the zone, at right angles to those planes. As a check, the sums were repeated with lines of half as many, with other random shifts. That changes the given tables of Seebeck coefficients and conductivities by 1% or less, with a coefficient's size taken as at least 86 μV/K and at most 500.", "The undoped values hang on the gap, and the coefficient above all on the assumption that electrons and holes have the same relaxation time. At 900 K they hold only for a perfect crystal, since a real one's defects can outnumber so few carriers. At 300 and 600 K so few carriers cross the gap that they aren't given."]}, "run_times": {"this_property": ["r²SCAN+SOC single point with band energies, 6 runs (23 atoms, 24 k-points): from 22 s (bands at 8 k-points) to 3.0 min (bands at 54 k-points) on 16 vCPUs (Intel Xeon), summing to 7.1 min.", "Gaussian-process model of a hybrid's correction to the bands, 3 runs: 1 s each on 4 vCPUs (Intel Xeon), summing to 3 s.", "HSE06+SOC single point with band energies, 4 runs (23 atoms, 9 k-points, light settings): from 4.5 min to 14 min (both of those: bands at 9 k-points) on 32 vCPUs (Intel Xeon), summing to 33 min.", "r²SCAN+SOC single point with band energies, 6 runs (23 atoms, 24 k-points): from 1.9 min (bands at 72 k-points) to 4.5 min (bands at 73 k-points) on 16 vCPUs (Intel Xeon), summing to 17 min.", "BoltzTraP2, band interpolation and Boltzmann transport, 2 runs (23 atoms): 19 s (20 bands, 532 irreducible k-points) and 21 s (18 bands, 196 irreducible k-points) on 4 vCPUs.", "BoltzTraP2, band interpolation and search for valleys (23 atoms, 20 bands, 104 irreducible k-points): 4 s on 4 vCPUs (AMD EPYC).", "Together these used 24 vCPU-hours."]}}